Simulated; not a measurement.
{"formula": "RbMgCrCl6", "space_group": "P312", "property": "magnetic ground state among collinear orders", "method": {"name": "r²SCAN+U+rVV10 (U = 1 eV on Cr)", "program": "dft", "known_error": "On oxides and halides with a U in our tests, it told rightly whether a magnet has a net moment or is an antiferromagnet in 158 of 184, missed measured ordered moments by 0.3 μB on average, and gave an order to 10 of 11 that really have none. Its competing phases and elements may have used any of our builds. Put on one zero, their energies agreed within 0.13 meV per atom in nine of ten, but about one magnetic run in fifty ended in another state."}, "notes": ["The moments are spins alone, and a site's is that within a sphere whose radius is about 0.4 of its atom's shortest bond.", "In our tests on five chlorides and bromides, the gap in r²SCAN with a U was up to 1.5 eV too narrow."], "caution": "Some of these results are doubtful; see the notes after them.", "values": {"magnetic_order": "ferromagnetic", "kind_of_order_is_decided_in_this_method": false, "net_moment_μB_per_formula_unit": 3.0, "magnetisation_T": 0.14, "site_moments_μB": {"Cr": 2.75}, "list_of_orders": [{"order": "spins opposed in none of the Cr–Cr pairs at 6.27 Å and all at 7.29 Å", "energy_meV_per_magnetic_atom": 0.0}, {"order": "spins opposed in none of the Cr–Cr pairs at 6.27 Å and half at 7.29 Å", "energy_meV_per_magnetic_atom": 0.0}, {"order": "parallel spins", "energy_meV_per_magnetic_atom": 0}, {"order": "spins opposed in 2/3 of the Cr–Cr pairs at 6.27 Å and all at 7.29 Å", "energy_meV_per_magnetic_atom": 0.3}]}, "structure": {"cell": {"a": 6.274, "c": 7.293}, "sites": [["Rb", "1a", 0, 0, 0], ["Mg", "1d", "1/3", "2/3", 0.5], ["Cr", "1f", "2/3", "1/3", 0.5], ["Cl", "6l", 0.3726, 0.0152, 0.3123]], "relaxed_in": "r²SCAN+U+rVV10 (U = 1 eV on Cr)", "starting_structure": "a calculated one from the Alexandria database"}, "ground_state": {"method": "r²SCAN+U+rVV10", "program": "dft", "energy_above_hull_meV_per_atom": 27}, "notes_on_the_results": {"notes": ["By their coarse meshes of k-points, the list's energies can be several meV off.", "The lowest orders that were compared lie within 1 meV per magnetic atom of each other, so in this method the crystal would order only below about 10 K, if at all, unless other pairs of spins couple more strongly.", "The magnetic order is undecided, since the lowest states are too close to rank with confidence. One of them has opposed spins and no net moment, and the values are for another.", "This is the lowest state found from six collinear starts. The list's distances and energies, per Cr, are from rougher runs with fewer k-points, on the structure relaxed from parallel spins. With the full k-points, and relaxed only where that promised a gain, the best other state lies within 0.1 meV per Cr of it. In the rougher runs, an opposed order at +0.3 meV per Cr has a gap in r²SCAN+U+rVV10 that is 0.08 eV wider than parallel spins'. The list leaves out further states, from +0.4 up."]}}